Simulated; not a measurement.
{"material": "amorphous SiO₂/largely crystalline HfO₂ with an oxide layer of 75% In and 25% Ge", "family": "dipole layers between amorphous silica and largely crystalline hafnia", "design": {"dopant": "Ge", "codopant": "In", "share": 75}, "added_cations_1e14_per_cm2": {"Ge": 1.81, "In": 5.44}, "method": "Learned potentials made this structure. NEP89 quenched the two films, and PET-MAD relaxed them, and then, with every mass set to 25 u, melted the middle of the stack at 5000 K, held it at 3200 K for 4.5 ps, cooled it to 1400 K in 9 ps and then to 100 K, and relaxed it. r²SCAN at 500 eV (PAW, Γ point, dipole correction) then relaxed it for up to 12 steps, towards 0.12 eV/Å. Atoms tagged 0 stayed where the potentials put them, and those tagged 2 moved as one body. The undoped stacks' and crystalline oxides' values were calculated beforehand in the DFT code, with the same PAW files. A threshold shift is the vacuum step of a blank, which is the same stack with a layer of HfO₂, less this stack's.", "check_against_measurements": "This method missed its check: for six elements, differences between mean shifts were 0.32 V off, where 0.25 was allowed and predicting no change gives 0.44. That supports a large change's direction, and not its size. The other quantities are unchecked. No measured shift was compared for Ge. No measured shift was compared for In.", "limits": "There is no silicon channel, gate metal or fixed charge, and the layer was put at the interface by hand. The potentials have no explicit long-range electrostatics. PET-MAD's energies favour large dipoles more than r²SCAN's do, so it probably exaggerates differences between layers. The slab's free faces can set its gap. The melt's height is fixed by an assumed volume for each oxide, which the added thickness mostly repeats.", "note": "This is one small glass. Its step scatters from glass to glass by 0.6 to 1.2 V, depending on the layer, so only the mean of many is a prediction. A state's shares are as the DFT code divides it among the atoms, and another division would give other shares.", "zero_of_the_shifts": "The blank only adds HfO₂ to HfO₂, which should shift nothing, yet its vacuum step lies 0.26 ± 0.05 V from that of the stack with no layer, for an unknown cause. So the zero of these shifts is unsure by about that much, and those from the blank were mostly more negative than the measured ones. This layer's mean shift is negative from the blank and positive from the stack with no layer, so the calculation doesn't show which way it moves a threshold.", "threshold_shift_of_all_cells_V": {"mean": -0.143, "standard_error": 0.076, "cells": 127, "mean_from_the_stack_with_no_layer": 0.118}, "r2SCAN": {"vacuum_step_hafnia_less_silica_eV": -2.058, "slab_gap_eV": 3.076, "highest_filled_state_shares": {"O": 0.94, "Si": 0.01, "Hf": 0.02, "In": 0.03, "Ge": 0.0}, "lowest_empty_state_shares": {"O": 0.54, "Si": 0.04, "Hf": 0.03, "In": 0.36, "Ge": 0.04}, "threshold_shift_V": 0.356, "largest_force_left_eV_per_angstrom": 1.676, "dopants": {"Ge": {"effective_coordination_number": 3.9, "oxygen_bond_angstrom": 1.745, "share_of_its_oxygens_on_Si": 0.57, "share_of_its_oxygens_on_Hf": 0.14}, "In": {"effective_coordination_number": 4.39, "oxygen_bond_angstrom": 2.11, "share_of_its_oxygens_on_Si": 0.6, "share_of_its_oxygens_on_Hf": 0.45}}, "Si_O_Si_bridges": 38, "oxygens_on_one_Si": 21, "O_O_bonds": 0}, "structure_from_the_learned_potentials": {"cell_angstrom": [10.5, 10.5, 29.0], "elements": "O O O O O Si Si Si Si O Si Si O O O O O O O O Si Si O O Si Si O O O O Si O O Si Si O O Si O O Si Si Si Si O Si O O O O O O Si Si O O O Si O O O O O Si O O O O O Si O O Hf O Hf Hf Hf Hf O O O O O O O O O O O Hf O O O O O O O O O O O O O O Hf Hf Hf O O O O O Hf Hf Hf O O O O O Hf Hf Hf Hf Hf Hf O Hf O Hf Hf O O O O O Hf Hf O O Hf O O O In O O In O O In Ge O O O O O O O O In In Ge O In", "tags": "011010011110010011100101011000111100001111111011100001110000000000111001221111211121211221222121121212211212212121211212122122221122111121222112111111111111111111111", "positions_angstrom": [[1.5, 6.109, 8.692], [2.414, 1.548, 10.053], [10.124, 5.154, 13.106], [9.453, 1.032, 5.365], [9.379, 5.385, 17.357], [4.208, 8.184, 6.37], [9.647, 2.476, 6.16], [2.7, 4.698, 16.192], [9.517, 1.1, 13.516], [6.499, 0.95, 10.549], [8.153, 4.568, 9.527], [3.072, 6.487, 8.559], [7.533, 4.379, 8.062], [1.877, 3.449, 15.494], [8.498, 3.562, 5.747], [2.8, 2.696, 7.684], [4.355, 1.893, 12.031], [3.276, 3.906, 10.702], [3.952, 7.614, 13.053], [9.347, 2.106, 7.723], [7.524, 4.675, 6.475], [3.62, 5.363, 11.304], [7.769, 8.031, 7.804], [1.767, 2.502, 12.376], [6.704, 9.218, 7.834], [10.468, 6.514, 9.013], [7.308, 5.696, 10.337], [3.265, 4.152, 5.6], [8.193, 6.123, 6.091], [9.105, 8.671, 5.564], [2.952, 2.425, 11.331], [7.803, 3.945, 15.641], [9.047, 0.718, 9.882], [7.98, 1.573, 10.765], [9.963, 10.041, 5.877], [0.976, 9.902, 5.357], [5.645, 8.907, 6.649], [2.952, 1.328, 8.549], [5.611, 10.006, 13.424], [2.184, 8.187, 17.632], [6.535, 6.11, 11.712], [2.619, 6.996, 13.778], [3.349, 8.506, 16.443], [7.974, 5.256, 16.568], [10.217, 7.39, 10.337], [2.338, 2.895, 6.128], [9.876, 2.624, 14.036], [3.564, 6.5, 10.129], [8.614, 0.456, 14.737], [3.351, 7.867, 7.724], [0.69, 3.065, 5.996], [9.98, 10.101, 7.499], [4.397, 5.188, 6.238], [5.312, 10.49, 9.951], [5.957, 9.184, 9.248], [7.253, 6.659, 16.161], [5.934, 4.643, 6.035], [2.359, 10.478, 5.972], [3.961, 5.355, 7.807], [3.424, 9.337, 5.55], [2.252, 0.192, 7.605], [2.692, 1.472, 5.378], [4.458, 0.77, 8.813], [8.807, 7.499, 6.697], [10.143, 7.243, 7.56], [4.354, 6.725, 5.624], [1.168, 7.556, 13.256], [9.66, 5.097, 9.265], [8.057, 3.168, 10.382], [9.003, 0.622, 8.28], [7.481, 0.161, 7.851], [2.599, 5.595, 12.587], [3.925, 5.142, 23.214], [5.075, 3.392, 23.639], [8.461, 8.582, 19.6], [5.572, 10.113, 18.156], [0.26, 6.984, 17.703], [10.474, 0.284, 18.073], [10.325, 3.401, 23.643], [6.683, 10.104, 16.259], [3.867, 10.005, 16.815], [3.912, 0.219, 19.321], [2.633, 3.399, 23.589], [2.652, 5.832, 15.019], [5.395, 5.143, 21.825], [9.161, 3.292, 19.55], [9.515, 6.741, 19.482], [5.394, 8.644, 21.822], [10.321, 10.4, 23.638], [5.838, 6.935, 18.069], [7.88, 10.399, 23.588], [7.922, 8.648, 21.631], [5.396, 1.646, 21.82], [6.971, 4.982, 17.91], [2.63, 10.396, 23.585], [1.422, 10.367, 19.891], [1.898, 5.328, 17.534], [2.674, 1.651, 21.63], [7.145, 8.584, 18.099], [2.672, 8.65, 21.626], [6.213, 1.78, 17.801], [5.072, 10.395, 23.635], [5.07, 6.893, 23.637], [4.564, 5.554, 18.913], [5.351, 3.641, 18.251], [1.26, 10.401, 22.112], [2.559, 1.679, 19.571], [7.923, 5.147, 21.633], [10.321, 6.897, 23.639], [1.834, 6.911, 19.894], [7.878, 6.901, 23.588], [10.13, 8.808, 18.36], [6.514, 3.395, 22.113], [7.93, 1.698, 19.442], [1.264, 3.401, 22.114], [8.984, 8.395, 13.643], [6.937, 6.815, 19.956], [7.925, 1.65, 21.632], [6.624, 0.001, 19.904], [7.882, 3.398, 23.59], [2.674, 5.051, 19.5], [3.923, 8.644, 23.211], [9.173, 8.648, 23.216], [8.349, 5.053, 19.586], [6.51, 6.895, 22.114], [9.176, 5.147, 23.217], [2.629, 6.9, 23.581], [3.928, 1.645, 23.214], [5.147, 5.307, 11.839], [7.361, 1.429, 15.916], [6.511, 10.396, 22.113], [0.144, 8.65, 21.826], [1.491, 3.481, 20.038], [6.632, 3.426, 19.954], [9.172, 0.082, 19.737], [3.868, 3.176, 19.39], [9.177, 1.65, 23.217], [2.824, 8.819, 19.507], [0.146, 1.654, 21.826], [2.674, 5.145, 21.628], [1.258, 6.899, 22.11], [6.058, 1.994, 14.489], [4.599, 7.482, 16.579], [0.144, 5.149, 21.824], [8.445, 4.063, 13.612], [8.815, 1.344, 17.523], [8.43, 1.464, 12.311], [0.447, 9.065, 14.544], [4.707, 8.371, 19.03], [10.033, 7.717, 16.047], [9.832, 7.045, 12.311], [5.028, 8.761, 12.336], [0.652, 10.421, 16.18], [2.574, 8.336, 15.032], [4.131, 4.084, 16.671], [6.334, 7.728, 11.774], [7.498, 5.707, 12.942], [4.363, 9.776, 11.071], [1.546, 1.648, 17.867], [0.26, 0.17, 13.239], [2.201, 1.31, 15.898], [7.98, 8.536, 15.423], [4.829, 1.119, 13.565], [3.326, 0.895, 14.356], [1.23, 4.0, 13.535]]}, "structure_after_r2SCAN": {"cell_angstrom": [10.5, 10.5, 29.0], "elements": "O O O O O Si Si Si Si O Si Si O O O O O O O O Si Si O O Si Si O O O O Si O O Si Si O O Si O O Si Si Si Si O Si O O O O O O Si Si O O O Si O O O O O Si O O O O O Si O O Hf O Hf Hf Hf Hf O O O O O O O O O O O Hf O O O O O O O O O O O O O O Hf Hf Hf O O O O O Hf Hf Hf O O O O O Hf Hf Hf Hf Hf Hf O Hf O Hf Hf O O O O O Hf Hf O O Hf O O O In O O In O O In Ge O O O O O O O O In In Ge O In", "tags": "011010011110010011100101011000111100001111111011100001110000000000111001221111211121211221222121121212211212212121211212122122221122111121222112111111111111111111111", "positions_angstrom": [[1.5, 6.109, 8.692], [2.425, 1.627, 10.056], [9.963, 5.049, 12.843], [9.453, 1.032, 5.365], [9.266, 5.829, 17.239], [4.208, 8.184, 6.37], [9.647, 2.476, 6.16], [2.555, 5.02, 16.066], [9.399, 1.153, 13.552], [6.53, 1.003, 10.506], [8.139, 4.624, 9.522], [3.072, 6.487, 8.559], [7.533, 4.379, 8.062], [1.727, 3.82, 15.302], [8.498, 3.562, 5.747], [2.8, 2.696, 7.684], [4.416, 2.004, 11.92], [3.237, 4.018, 10.73], [3.968, 7.793, 12.99], [9.347, 2.106, 7.723], [7.524, 4.675, 6.475], [3.652, 5.472, 11.288], [7.769, 8.031, 7.804], [1.857, 2.588, 12.467], [6.704, 9.218, 7.834], [10.471, 6.532, 9.013], [7.285, 5.785, 10.288], [3.265, 4.152, 5.6], [8.193, 6.123, 6.091], [9.105, 8.671, 5.564], [2.968, 2.509, 11.322], [7.711, 4.319, 15.538], [9.076, 0.751, 9.872], [8.007, 1.617, 10.728], [9.963, 10.041, 5.877], [0.976, 9.902, 5.357], [5.645, 8.907, 6.649], [2.952, 1.328, 8.549], [5.647, 10.238, 13.413], [2.173, 8.493, 17.423], [6.53, 6.281, 11.649], [2.596, 7.25, 13.683], [3.285, 8.906, 16.235], [7.909, 5.673, 16.37], [10.211, 7.411, 10.328], [2.338, 2.895, 6.128], [9.339, 2.612, 14.368], [3.6, 6.576, 10.102], [8.512, 0.368, 14.729], [3.351, 7.867, 7.724], [0.69, 3.065, 5.996], [9.98, 10.101, 7.499], [4.397, 5.188, 6.238], [5.345, 10.533, 9.928], [5.965, 9.201, 9.255], [7.179, 7.055, 15.91], [5.934, 4.643, 6.035], [2.359, 10.478, 5.972], [3.961, 5.355, 7.807], [3.424, 9.337, 5.55], [2.252, 0.192, 7.605], [2.692, 1.472, 5.378], [4.458, 0.77, 8.813], [8.807, 7.499, 6.697], [10.143, 7.243, 7.56], [4.354, 6.725, 5.624], [1.098, 7.646, 13.18], [9.654, 5.119, 9.27], [8.042, 3.239, 10.419], [9.003, 0.622, 8.28], [7.481, 0.161, 7.851], [2.628, 5.772, 12.549], [3.892, 5.659, 22.964], [5.042, 3.908, 23.388], [8.399, 9.141, 19.334], [5.534, 10.645, 17.899], [0.219, 7.386, 17.603], [10.53, 0.735, 17.863], [10.292, 3.918, 23.392], [6.458, 10.796, 16.075], [3.665, 10.412, 16.711], [3.938, 0.773, 19.104], [2.6, 3.916, 23.339], [2.675, 6.213, 14.984], [5.362, 5.66, 21.574], [9.143, 3.809, 19.337], [9.451, 7.253, 19.329], [5.361, 9.161, 21.572], [10.288, 10.917, 23.387], [5.814, 7.433, 17.83], [7.846, 10.915, 23.338], [7.888, 9.165, 21.38], [5.363, 2.163, 21.569], [6.877, 5.483, 17.702], [2.597, 10.913, 23.335], [1.425, 10.876, 19.627], [1.756, 5.687, 17.382], [2.641, 2.168, 21.38], [7.163, 9.077, 17.729], [2.639, 9.167, 21.375], [6.318, 2.356, 17.604], [5.039, 10.912, 23.385], [5.036, 7.41, 23.387], [4.5, 6.067, 18.619], [5.311, 4.12, 18.055], [1.227, 10.918, 21.862], [2.564, 2.211, 19.326], [7.89, 5.664, 21.383], [10.288, 7.414, 23.388], [1.782, 7.414, 19.667], [7.845, 7.418, 23.338], [10.115, 9.277, 18.157], [6.48, 3.912, 21.862], [7.95, 2.218, 19.203], [1.23, 3.918, 21.864], [8.968, 8.568, 13.466], [6.878, 7.36, 19.697], [7.892, 2.167, 21.381], [6.665, 0.436, 19.63], [7.849, 3.915, 23.339], [2.655, 5.545, 19.282], [3.889, 9.161, 22.961], [9.14, 9.164, 22.966], [8.293, 5.556, 19.342], [6.476, 7.411, 21.863], [9.143, 5.664, 22.967], [2.595, 7.416, 23.331], [3.895, 2.161, 22.963], [5.172, 5.43, 11.834], [7.53, 1.924, 15.749], [6.478, 10.913, 21.862], [0.111, 9.167, 21.576], [1.464, 3.975, 19.793], [6.621, 3.949, 19.739], [9.188, 0.606, 19.508], [3.89, 3.71, 19.301], [9.143, 2.167, 22.967], [2.819, 9.332, 19.233], [0.113, 2.17, 21.576], [2.64, 5.662, 21.378], [1.225, 7.416, 21.859], [6.466, 2.444, 14.012], [4.62, 8.005, 16.313], [0.111, 5.666, 21.574], [8.161, 4.074, 13.431], [8.893, 1.821, 17.298], [8.478, 1.47, 12.247], [0.402, 9.249, 14.421], [4.698, 8.882, 18.789], [10.031, 8.031, 15.919], [9.715, 7.064, 12.28], [5.064, 8.954, 12.345], [0.73, 10.757, 16.005], [2.544, 8.732, 14.802], [3.96, 4.384, 16.571], [6.328, 7.894, 11.74], [7.523, 5.918, 12.866], [4.375, 9.904, 11.069], [1.573, 2.121, 17.618], [0.283, 0.456, 13.272], [2.24, 1.665, 15.648], [7.872, 8.895, 15.202], [5.064, 1.466, 13.478], [3.826, 1.635, 14.564], [1.238, 4.266, 13.307]]}, "run_times": ["melt and quench of 2 cells with the learned potential PET-MAD, 64 runs (165 atoms): 2,403 to 6,592 s each on 4 vCPUs (AMD EPYC, Intel Xeon).", "r²SCAN relaxation, 128 runs (165 atoms): 144 to 1,420 s each on 16 vCPUs (AMD EPYC, Intel Xeon).", "HSE06 single point, 4 runs (165 atoms): 436 to 690 s each on 16 vCPUs (AMD EPYC, Intel Xeon)."]}